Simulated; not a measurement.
{"formula": "Mg2RuO4", "space_group": "P4_122", "property": "surface energy and band edges", "of": {"face": "(1 1 0)", "termination": "half a plane of Mg, with Mg2Ru2O6 at 1.03 Å beneath it as cut"}, "method": {"name": "r²SCAN on a slab, with HSE06 for the band edges that are marked so", "program": "dft", "known_error": "Magnets with a gap are untested, and on ten faces of other crystals ionisation energies were on average 0.8 eV too low in r²SCAN and 0.4 eV off in HSE06, and up to 1.7 and 1.1 too low."}, "notes": ["Those differ slightly, which adds to the error of any difference between the runs, and can by itself fail a check.", "The slab was started in the crystal's magnetic order, and no other was tried at the face.", "The band edges are the crystal's own, and leave out the face's states in the gap.", "The moments are sizes, for each element's outermost atoms, however deep those lie. Each is within a sphere whose radius is about 0.4 of its atom's shortest bond, so a change in that bond at the face changes the value by that alone.", "The cut leaves half of one plane on each side, and a face that ends in a whole plane can have very different values.", "The cut breaks 11.2 Mg–O (1.96 to 2.05 Å) and 5.6 Ru–O (2.03 Å) bonds per nm², for the two new faces together.", "The slab's atoms weren't shaken in DFT, so any distortion that orders the orbitals at the face may have been missed. In our tests with a U on six faces whose ions have a choice of orbitals, shaking lowered two surface energies, by 12 and 23%.", "The slab is bare and stoichiometric. A learned potential (PET-OMat) chose its cut and starting positions, from which r²SCAN relaxed it, with its middle held. A reconstruction may have been missed.", "The remaining notes are on the crystal's structure and ground state.", "r²SCAN can choose the wrong magnetic order, or give one to a crystal that really has none."], "caution": "Some of these results are doubtful; see the notes after them.", "values": {"surface_energy_J_per_m2": 1.42, "ionisation_energy_eV": 4.39, "electron_affinity_eV": 3.84, "ionisation_energy_hse06_eV": 5.02, "electron_affinity_hse06_eV": 3.9, "gap_at_face_eV": 0.4, "filled_surface_states_above_valence_top_eV": 0.15, "tensile_surface_stress_averaged_over_directions_N_per_m": 0.5, "outer_atoms_move_out_from_slab_middle_A": {"Mg": -0.96}, "moment_within_spheres_of_topmost_atoms_μB": {"Ru": 1.06}, "their_moment_within_spheres_in_the_crystal_μB": {"Ru": 1.22}}, "structure": {"cell": {"a": 6.006, "c": 8.396}, "sites": [["Mg", "4a", 0, 0.2555, 0], ["Mg", "4c", 0.2374, 0.2374, 0.375], ["Ru", "4b", 0.5, 0.2623, 0], ["O", "8d", 0.0352, 0.2616, 0.7546], ["O", "8d", 0.2539, 0.4932, 0.993]], "relaxed_in": "r²SCAN", "starting_structure": "a calculated one from the Alexandria database", "slab": {"atoms": 168, "thickness_A": 25.5, "surface_cell": {"a": 8.4, "b": 8.49, "gamma": 90.0}}}, "ground_state": {"method": "r²SCAN", "program": "dft", "energy_above_hull_meV_per_atom": 35, "magnetic_order": "antiferromagnetic"}, "notes_on_the_results": {"notes": ["Relaxing forms new Mg–O bonds of 2.14 Å in place of severed ones.", "It moves Mg atoms by up to 1.5 Å, so the values are of a face that has rearranged, and may no longer end as it was cut.", "The remaining notes are on the crystal's structure and ground state.", "Without a U, the gap in r²SCAN of a compound with moments on an open d shell can be several times too narrow.", "The ground state leaves out spin–orbit coupling, which is strong on Ru, and can change or remove the moments, and with them the order and any gap."]}, "run_times": {"this_property": ["The learned potential PET-OMat, first guess at the structure, which DFT may not use (56 atoms): 16 s on 4 vCPUs (AMD EPYC).", "The learned potential PET-OMat, screening and relaxations of candidate slabs, 6 runs: from 8 s (at most 96 atoms) to 8.7 min (at most 200 atoms, 7 faces) on 16 vCPUs (AMD EPYC), summing to 16 min.", "r²SCAN single point, 22 runs (spin-polarised): from 82 s (112 atoms, 4 k-points, cell with vacuum) to 74 min (168 atoms, 12 k-points, cell with vacuum) on 16 vCPUs (Intel Xeon), summing to 5.3 h.", "r²SCAN single point, 4 runs (168 atoms, spin-polarised, cell with vacuum): from 23 min to 78 min (both of those: 35 k-points) on 32 vCPUs (Intel Xeon), summing to 2.9 h.", "r²SCAN single point, 5 runs (spin-polarised): from 39 s (56 atoms, 80 k-points) to 7.9 min (112 atoms, 16 k-points, cell with vacuum) on 16 vCPUs, summing to 15 min.", "r²SCAN single point (112 atoms, 49 k-points, spin-polarised, cell with vacuum): 7.4 min on 32 vCPUs (AMD EPYC).", "r²SCAN relaxation in a fixed cell, 2 runs (112 atoms, 9 k-points, spin-polarised, cell with vacuum): 5.7 min (7 steps) and 9.5 min (10 steps) on 16 vCPUs (AMD EPYC).", "r²SCAN relaxation in a fixed cell (112 atoms, 9 k-points, spin-polarised, cell with vacuum, 10 steps): 17 s on one H100 GPU.", "r²SCAN relaxation in a fixed cell (112 atoms, 25 k-points, spin-polarised, cell with vacuum, 3 steps): 98 min on 16 vCPUs (AMD EPYC).", "r²SCAN relaxation in a fixed cell (168 atoms, 25 k-points, spin-polarised, cell with vacuum, 10 steps): 31 min on 32 vCPUs (Intel Xeon).", "r²SCAN relaxation in a fixed cell, 9 runs (spin-polarised, cell with vacuum): from 4.8 min (112 atoms, 9 k-points, 7 steps) to 27 min (168 atoms, 25 k-points, 8 steps) on 16 vCPUs, summing to 1.7 h.", "r²SCAN single point with band energies (168 atoms, 49 k-points, bands at 20 k-points, spin-polarised, cell with vacuum): 26 min on 32 vCPUs (Intel Xeon).", "r²SCAN single point with band energies, 6 runs (spin-polarised): from 22 s (56 atoms, 36 k-points, bands at 1 k-point) to 22 min (168 atoms, 12 k-points, bands at 17 k-points, cell with vacuum) on 16 vCPUs, summing to 74 min.", "HSE06 single point with band energies (56 atoms, 8 k-points, bands at 4 k-points, spin-polarised): 1.9 min on 32 vCPUs (Intel Xeon).", "HSE06 single point, 2 runs (112 atoms, 9 k-points, spin-polarised, cell with vacuum): 25 to 41 min each on 32 vCPUs (Intel Xeon).", "HSE06 single point, 4 runs (112 atoms, 4 k-points, spin-polarised, cell with vacuum): 10 to 27 min each on 16 vCPUs (Intel Xeon), summing to 84 min.", "Together these used 356 vCPU-hours and 17 s of an H100.", "These runs were for 6 cuts of its faces together."]}}